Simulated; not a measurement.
{"formula": "Sr4Pd", "space_group": "Pm-3m", "property": "plasma frequency and Fermi velocity", "method": {"name": "r²SCAN", "program": "The DFT code and BoltzTraP2 26.3.1", "known_error": "In our tests on 28 metals, its plasma frequencies missed the measured ones by 13% in the median and were mostly too high, most of all in the magnets Fe and FeSn, at 1.7 and 2.6 times the measured."}, "notes": ["BoltzTraP2 interpolated the bands from 110 irreducible k-points. The sums over the Fermi surface are at 300 K, without spin–orbit coupling. The plasma frequency is Drude's, unscreened. All electrons are taken to have one mean free path λ, which isn't calculated. Correlations that make electrons heavier are left out."], "caution": "The crystal's structure or ground state is in some doubt; see the notes after the results.", "values": {"plasma_frequency_eV": 2.96, "rms_fermi_velocity_1e5_m_per_s": 4.54, "resistivity_times_mean_free_path_1e-16_ohm_m2": 27.8}, "structure": {"cell": {"a": 6.106}, "sites": [["Sr", "1a", 0, 0, 0], ["Sr", "3c", 0, 0.5, 0.5], ["Pd", "1b", 0.5, 0.5, 0.5]], "relaxed_in": "r²SCAN", "starting_structure": "a calculated one from the Alexandria database"}, "ground_state": {"method": "r²SCAN", "program": "dft", "energy_above_hull_meV_per_atom": 14, "magnetic_order": "none"}, "notes_on_the_results": {"notes": ["On their own k-mesh, these sums have 0.74 states per eV and atom at the Fermi level.", "The remaining notes are on the crystal's structure and ground state.", "The crystal lies 14 meV per atom above another structure of this formula, one from OQMD in space group I4/mmm."]}, "run_times": {"this_property": ["r²SCAN single point with band energies, 3 runs (5 atoms, 256 k-points): from 11 s (bands at 28 k-points) to 14 s (bands at 56 k-points) on 4 vCPUs (AMD EPYC), summing to 38 s.", "r²SCAN single point with band energies, 2 runs (5 atoms, 256 k-points, bands at 320 k-points): 9 to 11 s each on 16 vCPUs (AMD EPYC).", "BoltzTraP2, band interpolation and Boltzmann transport, 3 runs (5 atoms, 6 bands): from 3 s (28 irreducible k-points) to 4 s (110 irreducible k-points) on 4 vCPUs (AMD EPYC), summing to 10 s.", "Together these used 8.5 vCPU-minutes."]}}